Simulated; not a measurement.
{"material": "amorphous Si₇₃Ca₂₇ oxynitride with 59% N", "family": "silicate glasses and oxynitrides", "design": {"base": "Si", "second": "Ca", "second_percent": 27, "third": null, "third_percent": 0, "fourth": null, "fourth_percent": 0, "nitrogen": 59}, "nominal_atomic_percent": {"Ca": 11.56, "N": 33.74, "O": 23.45, "Si": 31.25}, "method": "One cell of this glass, which learned potentials quenched from the melt and DFT then relaxed. One cell's values scatter about the glass's. Springs kept the hot anions from pairing. So fast a quench leaves more disorder than a real glass has, and the composition may really crystallise or unmix. VASP then calculated the cells in r²SCAN+rVV10 at one k-point, without spin. A cell counts as relaxed if no force is over 0.15 eV/Å. A learned potential proposes how the ions follow a strain or a field, and directions in which it slides are pinned. That can leave one cell's modulus a fifth too high. The moduli are Voigt's averages, an upper bound. Neighbours are counted within 1.32 times the cation's usual distance to its three nearest anions, and their means are over the cations. The mean bond length averages each kind of bond's median. The formation energy is from the elements' crystals and molecules, whose runs had their own cutoff and k-meshes, with no correction. The electrons' responses are plain r²SCAN's. The spectrum is of independent electrons on a finer mesh, with the empty bands raised by HSE06's shift. Tauc's line is fitted where α is 30,000 to 200,000 per cm, and no gap is given where it ends well below the cells' lowest transitions. The index is at 633 nm, from ε∞ in a finite field, with that spectrum's dispersion.", "check_against_measurements": {"summary": "Against measurements on dense films and bulk glasses of oxides and oxynitrides, this method's mean error, and its root-mean-square error in a change, were: density 1% low and 5% (45 cases); Young's modulus 18% low and 21% (29 cases); index 1% high and 3% (34 cases); dielectric constant κ 3% low and 37% (76 cases); Tauc gap 13% low and 23% (31 cases, and 1 with no value). Over amorphous materials of all sorts, they were 1% high and 2% for 50 bond lengths, and 1% high and 13% for 53 coordination numbers. No formation energy or thermal conductivity was compared.", "properties": {"density": {"bar": "met", "least_change_taken_as_resolved": "12%"}, "Young's modulus": {"bar": "missed, with an error in a change of 21% (23% among films), against a bar of 11% and 64% for predicting no change", "least_change_taken_as_resolved": "26%"}, "refractive index": {"bar": "missed, with an error in a change of 4.1% among films, against a bar of 3.5% and 19% for predicting no change", "least_change_taken_as_resolved": "7%"}, "dielectric constant κ": {"bar": "missed, with an error in a change of 37% (45% among films), against a bar of 15% and 90% for predicting no change", "least_change_taken_as_resolved": "45%"}, "Tauc gap": {"bar": "missed, with an error in a change of 23%, against a bar of 9% and 39% for predicting no change", "least_change_taken_as_resolved": "26%"}, "mean bond length": {"bar": "missed, with an error in a change of 2.7% among films, against a bar of 2% and 22% for predicting no change", "least_change_taken_as_resolved": "4%"}, "mean coordination number": {"bar": "missed, with an error in a change of 13% (15% among films), against a bar of 10% and 69% for predicting no change", "least_change_taken_as_resolved": "17%"}}}, "atoms_in_the_cell": {"Ca": 12, "N": 34, "O": 23, "Si": 31}, "density_g_per_cm3": 2.874, "youngs_modulus_gpa": 120.164, "mean_coordination": 4.488, "mean_bond_length_angstrom": 1.964, "formation_energy_ev_per_atom": -1.96, "bulk_modulus_gpa": 98.661, "shear_modulus_gpa": 46.324, "failures": [], "structure_from_the_learned_potential": {"cubic_cell_side_angstrom": 10.829, "positions_angstrom": {"Ca": [[5.78, 4.443, 1.73], [8.517, 3.899, 4.047], [6.594, 4.621, 9.385], [1.045, 3.29, 3.831], [8.794, 2.076, 7.582], [7.433, 9.179, 3.405], [1.813, 7.75, 4.759], [2.977, 10.109, 0.213], [7.489, 9.312, 7.905], [8.487, 1.281, 1.883], [10.652, 9.207, 1.672], [1.227, 2.519, 8.58]], "N": [[6.862, 0.623, 0.5], [6.401, 3.099, 7.624], [5.355, 6.265, 4.182], [2.161, 7.244, 8.966], [8.088, 6.731, 4.127], [1.824, 1.572, 2.229], [1.614, 3.376, 6.173], [10.009, 6.843, 8.736], [5.707, 10.806, 4.124], [3.655, 3.678, 2.298], [6.358, 7.887, 6.19], [0.618, 5.251, 9.958], [1.877, 2.869, 0.107], [6.753, 0.564, 6.762], [8.255, 0.466, 4.134], [8.811, 4.326, 10.159], [4.054, 9.716, 6.239], [3.748, 6.491, 2.002], [2.621, 5.561, 4.267], [10.718, 0.6, 8.388], [0.789, 8.851, 7.198], [6.766, 8.829, 10.159], [0.036, 0.501, 0.39], [5.683, 6.188, 0.028], [1.074, 6.114, 6.779], [3.726, 6.802, 6.514], [1.354, 5.084, 1.865], [0.627, 9.026, 9.902], [10.179, 4.033, 7.697], [2.892, 10.191, 8.672], [3.898, 1.739, 7.141], [10.794, 7.216, 3.399], [10.227, 2.923, 1.608], [4.497, 4.085, 5.751]], "O": [[7.025, 5.051, 5.877], [4.137, 8.119, 0.027], [9.741, 7.48, 5.998], [10.048, 2.298, 4.884], [4.059, 8.58, 3.896], [9.483, 5.449, 1.833], [3.086, 4.564, 7.953], [2.923, 0.132, 4.194], [9.939, 10.661, 6.02], [1.954, 9.62, 2.212], [0.254, 7.222, 0.726], [6.723, 2.609, 4.936], [5.887, 8.102, 2.002], [0.181, 0.058, 3.668], [3.118, 5.254, 10.617], [7.787, 3.576, 1.915], [10.281, 5.043, 5.024], [1.718, 0.385, 6.444], [5.729, 3.132, 10.745], [4.132, 1.291, 0.713], [8.476, 9.649, 1.469], [8.846, 10.214, 9.717], [5.428, 0.972, 9.166]], "Si": [[9.094, 4.054, 1.003], [0.376, 4.554, 6.43], [6.827, 0.842, 5.035], [2.883, 5.155, 2.659], [3.091, 2.413, 1.371], [9.813, 0.723, 4.652], [4.771, 7.389, 2.988], [3.227, 3.362, 6.676], [2.544, 6.125, 7.696], [3.17, 0.116, 7.195], [0.361, 10.537, 7.043], [10.492, 10.524, 9.805], [4.032, 5.606, 5.138], [9.697, 6.654, 4.566], [6.795, 6.545, 5.153], [5.844, 7.869, 0.252], [5.641, 1.537, 10.708], [10.751, 7.331, 7.261], [0.588, 1.943, 0.996], [0.526, 7.107, 9.895], [1.808, 8.914, 8.644], [4.024, 6.462, 0.302], [4.289, 10.147, 4.531], [5.652, 1.567, 7.668], [6.132, 3.681, 6.087], [9.974, 5.0, 9.112], [4.737, 8.165, 6.399], [1.677, 4.577, 0.213], [7.654, 10.032, 0.093], [0.067, 6.222, 2.022], [1.752, 0.114, 3.079]]}}, "structure_relaxed_by_dft": {"cubic_cell_side_angstrom": 10.826, "positions_angstrom": {"Ca": [[5.78, 4.426, 1.734], [8.51, 3.882, 4.045], [6.616, 4.595, 9.394], [1.031, 3.292, 3.834], [8.788, 2.061, 7.56], [7.435, 9.182, 3.377], [1.813, 7.741, 4.782], [2.993, 10.084, 0.21], [7.513, 9.321, 7.874], [8.51, 1.264, 1.86], [10.651, 9.197, 1.654], [1.227, 2.536, 8.564]], "N": [[6.858, 0.612, 0.499], [6.399, 3.096, 7.621], [5.364, 6.273, 4.185], [2.138, 7.247, 8.968], [8.084, 6.733, 4.106], [1.822, 1.564, 2.231], [1.61, 3.384, 6.162], [9.994, 6.833, 8.741], [5.712, 10.802, 4.105], [3.649, 3.67, 2.301], [6.361, 7.876, 6.205], [0.612, 5.247, 9.961], [1.872, 2.86, 0.109], [6.752, 0.563, 6.752], [8.253, 0.474, 4.116], [8.816, 4.299, 10.169], [4.049, 9.716, 6.232], [3.758, 6.48, 1.999], [2.625, 5.571, 4.269], [10.73, 0.616, 8.399], [0.765, 8.858, 7.208], [6.785, 8.805, 10.123], [10.813, 0.517, 0.412], [5.689, 6.169, 0.016], [1.061, 6.124, 6.772], [3.721, 6.807, 6.516], [1.358, 5.083, 1.869], [0.616, 9.038, 9.918], [10.171, 4.031, 7.699], [2.881, 10.196, 8.668], [3.893, 1.742, 7.134], [10.803, 7.217, 3.403], [10.232, 2.932, 1.645], [4.5, 4.091, 5.751]], "O": [[7.038, 5.049, 5.867], [4.153, 8.106, 0.01], [9.727, 7.472, 5.995], [10.032, 2.306, 4.925], [4.07, 8.575, 3.898], [9.482, 5.454, 1.834], [3.068, 4.57, 7.939], [2.926, 0.129, 4.191], [9.913, 10.676, 6.042], [1.946, 9.617, 2.21], [0.265, 7.219, 0.732], [6.724, 2.608, 4.938], [5.901, 8.088, 1.985], [0.176, 0.07, 3.677], [3.111, 5.252, 10.611], [7.782, 3.564, 1.918], [10.271, 5.038, 5.017], [1.71, 0.39, 6.439], [5.724, 3.123, 10.746], [4.129, 1.275, 0.711], [8.474, 9.627, 1.446], [8.837, 10.225, 9.696], [5.423, 0.974, 9.158]], "Si": [[9.098, 4.05, 1.019], [0.37, 4.556, 6.428], [6.824, 0.843, 5.024], [2.885, 5.151, 2.664], [3.092, 2.405, 1.374], [9.799, 0.728, 4.663], [4.779, 7.383, 2.983], [3.229, 3.361, 6.665], [2.532, 6.136, 7.69], [3.167, 0.117, 7.187], [0.354, 10.542, 7.051], [10.48, 10.539, 9.811], [4.038, 5.615, 5.14], [9.69, 6.653, 4.557], [6.806, 6.55, 5.153], [5.867, 7.849, 0.234], [5.63, 1.522, 10.702], [10.73, 7.333, 7.266], [0.583, 1.945, 1.007], [0.521, 7.105, 9.901], [1.795, 8.921, 8.654], [4.032, 6.448, 0.302], [4.294, 10.146, 4.534], [5.647, 1.563, 7.658], [6.132, 3.687, 6.086], [9.964, 5.001, 9.116], [4.74, 8.168, 6.408], [1.672, 4.572, 0.214], [7.648, 10.02, 0.071], [0.075, 6.22, 2.032], [1.748, 0.115, 3.089]]}}, "run_times": ["melt and quench on the learned potential PET-MAD-S 1.6 (with VASP's single points, to correct its pressure), 6 runs (96 to 101 atoms): 4,190 to 4,656 s each on 4 vCPUs (AMD EPYC, Intel Xeon).", "r²SCAN+rVV10 relaxation in VASP, 6 runs (96 to 101 atoms): 222 to 1,062 s each on 16 vCPUs (AMD EPYC).", "r²SCAN response to a field in VASP, 4 runs (96 to 101 atoms): 969 to 1,573 s each on 16 vCPUs (AMD EPYC, Intel Xeon).", "r²SCAN+rVV10 force constants in VASP, 4 runs (96 to 101 atoms): 539 to 729 s each on 16 vCPUs (AMD EPYC, Intel Xeon).", "r²SCAN+rVV10 elastic constants in VASP, 6 runs (96 to 101 atoms): 534 to 956 s each on 16 vCPUs (AMD EPYC, Intel Xeon).", "HSE06 levels in VASP, 4 runs (96 to 101 atoms): 89 to 185 s each on 16 vCPUs (AMD EPYC, Intel Xeon).", "r²SCAN optical spectrum in VASP, 4 runs (96 to 101 atoms): 586 to 674 s each on 16 vCPUs (AMD EPYC, Intel Xeon)."]}